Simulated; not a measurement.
{"formula": "Na10SrSn12", "space_group": "I-43m", "property": "band gap under pressure", "method": {"name": "r²SCAN, from cells of slightly less and more volume with the shape and atoms relaxed, at 0 K", "program": "dft", "known_error": "In our tests of r²SCAN on nine mostly stiff crystals without moments, the gap's dE/d ln V was on average 1.0 eV from the measured one and its dE/dP 7 meV per GPa, though a soft crystal's error per GPa can be many times that."}, "notes": ["The slopes leave out spin–orbit coupling, which can change them."], "caution": "Some of these results are doubtful; see the notes after them.", "values": {"gap_slope_with_pressure_meV_per_GPa": 22.4, "gap_slope_with_log_volume_eV": -0.52, "least_direct_gap_slope_with_log_volume_eV": -0.55, "hydrostatic_bulk_modulus_GPa": 23.2}, "structure": {"cell": {"a": 11.261}, "sites": [["Na", "8c", 0.1941, 0.1941, 0.1941], ["Na", "12d", 0.25, 0.5, 0], ["Sr", "2a", 0, 0, 0], ["Sn", "24g", 0.0917, 0.0917, 0.7202]], "relaxed_in": "r²SCAN", "starting_structure": "a measured one from the Crystallography Open Database"}, "ground_state": {"method": "r²SCAN", "program": "dft", "energy_above_hull_meV_per_atom": 0, "band_gap_eV": 0.94, "band_gap_with_spin_orbit_eV": 0.93, "magnetic_order": "none"}, "notes_on_the_results": {"notes": ["With 2% less and more volume (steps of 0.02 in ln V), and the shape and atoms relaxed, the pressure changes by +0.49 and −0.44 GPa, which is a bulk modulus of 23.2 GPa.", "The r²SCAN gap changes by +10 meV when squeezed and by −11 meV when stretched, so dE/d ln V is −0.52 eV and dE/dP is 22.4 meV per GPa.", "The least direct gap changes by +11 meV when squeezed and by −11 meV when stretched, so its dE/d ln V is −0.55 eV and its dE/dP is 23.5 meV per GPa.", "A slope of under 1 eV in the volume is within the method's error, so even its sign is unsure.", "The remaining notes are on the crystal's structure and ground state.", "At its size, the gap in r²SCAN is typically 20 to 40% too narrow, by our tests, and can be under half the real one."]}, "run_times": {"this_property": ["r²SCAN relaxation in a fixed cell, 3 runs (23 atoms, 4×4×4 k-mesh): from 17 s (2 steps) to 32 s (4 steps) on 16 vCPUs (AMD EPYC), summing to 79 s.", "r²SCAN single point with band energies, 3 runs (23 atoms, 32 k-points, bands at 18 k-points): 20 to 23 s each on 16 vCPUs (AMD EPYC), summing to 64 s.", "Together these used 38 vCPU-minutes."]}}